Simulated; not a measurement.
{"material": "amorphous La₀.₈Si₀.₂O₀.₉₇N₀.₄₂ on 4H-SiC", "family": "amorphous insulators on GaN and silicon carbide", "design": {"channel": "4H-SiC", "host": "La", "guest": "Si", "share": 0.2, "nitrogen": 0.3}, "what": "one cell of amorphous La₀.₈Si₀.₂O₀.₉₇N₀.₄₂", "formula": "La33N17O40Si8", "method": "Quenched from the melt with the learned potential PET-MAD, which also gave the vibrations, and relaxed with its cell in r²SCAN (our DFT code). The gap with vibrations is from one snapshot, so its difference from the gap at rest is noisy. A gap is at Γ. It passes over one filled level for every 20 anions, and up to as many empty ones that are spread over fewer than ten atoms. The optical permittivity is from r²SCAN in VASP.", "check_against_measurements": {"summary": "Barriers for holes were compared with 18 photoemission values from three groups, mostly of simple oxides on GaN. A change of insulator within one group's values was 0.63 eV off, against 1.03 eV for predicting no change, but among the metal oxides alone it was hardly better than predicting no change. Barriers for electrons failed the same check (1.6 eV off, no better than no change), and oxynitrides, the interface's own dipole and the other properties are unchecked.", "properties": {"barrier for holes": {"bar": "missed, with an error in a change of 0.63 eV, where 0.5 was allowed and predicting no change gives 1.03", "least_change_taken_as_resolved": "0.65 eV"}}, "failed": {"barrier for electrons": "an error in a change of 1.63 eV, against a bar of 0.50 and 1.60 for predicting no change"}}, "known_limit": "Against 12 measured cases on GaN and SiC, ten of this method's conduction edges were within about 0.8 eV, as often high as low. MgO's was about 3 eV too low, and that of an oxide of Al and Ti 1.5 eV too high. So a change in the barrier for electrons between insulators was no better than predicting none.", "caveats": ["By our own rule, a cell is partly crystallised if its cations' strongest Bragg peak is over half a perfect crystal's. Glassy ones have 0.15 to 0.4 of it, and some lie between.", "The hybrid's gaps of these glasses can miss those of real films by about 2 eV either way. Silica's is 9.9 eV against a measured 8.9 (Afanas'ev and Stesmans, 2000), and MgO's barriers on GaN are 2.3 eV for holes and 0.1 for electrons, against a measured 1.2 and 2.8 (Supardan and colleagues, 2019)."], "quench_ps": 14.1, "partly_crystallised": false, "density_g_cm3": 5.751, "optical_permittivity_zz": 4.695, "gap_ev": {"r2scan": 2.82, "hse06": 3.564, "dielectric_dependent_pbe0": 4.025, "dielectric_dependent_pbe0_with_vibrations": 3.894}, "cations": {"La": {"anions_around": 6.303, "median_bond_angstrom": 2.509}, "Si": {"anions_around": 4.0, "median_bond_angstrom": 1.683}}, "largest_force_left_ev_angstrom": 0.019, "structure_from_learned_potential": {"lattice_angstrom": [[11.771, 0.0, 0.0], [0.0, 11.771, 0.0], [0.0, 0.0, 11.771]], "sites_fractional": [["La", 0.5204, 0.2236, 0.8551], ["O", 0.6194, 0.3945, 0.8306], ["N", 0.2483, 0.9527, 0.0808], ["Si", 0.5034, 0.6578, 0.4723], ["La", 0.8539, 0.1959, 0.5073], ["La", 0.3493, 0.2279, 0.1106], ["La", 0.2813, 0.4674, 0.5376], ["La", 0.4917, 0.2382, 0.3911], ["O", 0.9186, 0.1813, 0.0069], ["N", 0.572, 0.5592, 0.388], ["N", 0.4936, 0.0568, 0.9986], ["La", 0.9863, 0.9587, 0.3551], ["N", 0.564, 0.7908, 0.4464], ["Si", 0.3669, 0.2413, 0.6312], ["N", 0.9602, 0.1528, 0.3418], ["La", 0.3387, 0.9283, 0.2443], ["La", 0.2627, 0.0005, 0.5489], ["O", 0.206, 0.165, 0.9177], ["La", 0.8249, 0.6883, 0.8463], ["Si", 0.8078, 0.5011, 0.119], ["N", 0.3013, 0.2335, 0.5027], ["O", 0.9415, 0.9698, 0.1509], ["Si", 0.7471, 0.1554, 0.7356], ["O", 0.7003, 0.4451, 0.0522], ["Si", 0.5256, 0.1174, 0.6165], ["La", 0.9014, 0.9142, 0.6559], ["O", 0.5456, 0.9041, 0.1757], ["O", 0.3425, 0.5712, 0.8617], ["La", 0.2361, 0.4105, 0.8972], ["La", 0.1371, 0.2418, 0.3853], ["La", 0.5635, 0.8138, 0.97], ["O", 0.2936, 0.7393, 0.2372], ["Si", 0.093, 0.7348, 0.6167], ["O", 0.158, 0.2524, 0.1787], ["La", 0.8209, 0.0018, 0.9629], ["La", 0.824, 0.6872, 0.4619], ["O", 0.017, 0.7723, 0.9705], ["La", 0.1647, 0.6796, 0.3837], ["O", 0.0244, 0.3587, 0.8104], ["N", 0.1459, 0.5958, 0.6104], ["La", 0.836, 0.1891, 0.1946], ["O", 0.5017, 0.0547, 0.4921], ["O", 0.7673, 0.2842, 0.6842], ["O", 0.83, 0.9957, 0.4816], ["O", 0.4225, 0.3472, 0.2498], ["La", 0.5232, 0.5124, 0.9571], ["La", 0.9015, 0.7581, 0.1452], ["O", 0.8993, 0.545, 0.0249], ["O", 0.1933, 0.0109, 0.3624], ["N", 0.0093, 0.7715, 0.4999], ["Si", 0.5555, 0.0381, 0.1262], ["O", 0.4979, 0.6593, 0.0959], ["La", 0.6202, 0.7146, 0.2423], ["O", 0.2145, 0.8116, 0.6019], ["La", 0.9789, 0.4618, 0.6432], ["La", 0.0764, 0.4559, 0.1831], ["N", 0.1851, 0.472, 0.36], ["N", 0.3954, 0.1074, 0.6958], ["O", 0.4831, 0.1029, 0.2302], ["O", 0.4492, 0.8481, 0.8058], ["N", 0.513, 0.2676, 0.6058], ["O", 0.7605, 0.8899, 0.816], ["O", 0.2114, 0.8177, 0.8669], ["O", 0.6915, 0.0639, 0.1355], ["O", 0.6208, 0.6689, 0.8463], ["La", 0.2051, 0.7151, 0.0597], ["O", 0.8155, 0.4762, 0.5093], ["La", 0.6124, 0.8241, 0.6734], ["La", 0.8294, 0.3554, 0.8984], ["O", 0.8652, 0.3889, 0.1867], ["La", 0.6584, 0.9623, 0.3828], ["N", 0.6519, 0.0721, 0.6679], ["La", 0.0921, 0.0857, 0.073], ["O", 0.0884, 0.042, 0.607], ["O", 0.7927, 0.8297, 0.3124], ["O", 0.7207, 0.1696, 0.8718], ["La", 0.6574, 0.4717, 0.6614], ["O", 0.5067, 0.6319, 0.6129], ["O", 0.7034, 0.2301, 0.3649], ["La", 0.3223, 0.9934, 0.8953], ["O", 0.8263, 0.5049, 0.7669], ["N", 0.7773, 0.7325, 0.6383], ["O", 0.8771, 0.1056, 0.7264], ["N", 0.2313, 0.5145, 0.0851], ["Si", 0.0726, 0.8357, 0.8589], ["N", 0.0236, 0.7686, 0.7412], ["N", 0.4115, 0.3403, 0.9681], ["La", 0.0722, 0.1728, 0.7559], ["O", 0.0247, 0.2904, 0.5621], ["N", 0.7808, 0.5937, 0.2252], ["La", 0.3706, 0.5331, 0.2389], ["O", 0.3046, 0.3367, 0.7114], ["O", 0.0652, 0.666, 0.2115], ["La", 0.3348, 0.7033, 0.7304], ["O", 0.7477, 0.7995, 0.0313], ["O", 0.365, 0.6346, 0.4446], ["La", 0.72, 0.4359, 0.346], ["O", 0.0334, 0.9703, 0.8663]]}, "structure_after_r2scan": {"lattice_angstrom": [[11.687, -0.074, -0.127], [-0.074, 11.798, 0.098], [-0.127, 0.098, 11.912]], "sites_fractional": [["La", 0.5263, 0.2224, 0.8472], ["O", 0.6299, 0.3963, 0.8413], ["N", 0.2511, 0.9534, 0.0797], ["Si", 0.4986, 0.6763, 0.4745], ["La", 0.8461, 0.1883, 0.5072], ["La", 0.3602, 0.2325, 0.1063], ["La", 0.2801, 0.4751, 0.5407], ["La", 0.4793, 0.2333, 0.3852], ["O", 0.9184, 0.189, 0.0248], ["N", 0.5521, 0.5735, 0.3892], ["N", 0.4897, 0.0709, 0.9946], ["La", 0.9726, 0.9539, 0.3496], ["N", 0.5633, 0.8048, 0.4395], ["Si", 0.3504, 0.2285, 0.617], ["N", 0.9489, 0.148, 0.3409], ["La", 0.3417, 0.9255, 0.2425], ["La", 0.2512, 0.9918, 0.5413], ["O", 0.2028, 0.1625, 0.9161], ["La", 0.8298, 0.7001, 0.8467], ["Si", 0.8131, 0.4847, 0.1402], ["N", 0.2875, 0.2046, 0.487], ["O", 0.9497, 0.9545, 0.1431], ["Si", 0.7554, 0.1657, 0.7383], ["O", 0.7238, 0.3959, 0.0774], ["Si", 0.5227, 0.1243, 0.6136], ["La", 0.9165, 0.9208, 0.6592], ["O", 0.5432, 0.9028, 0.1589], ["O", 0.3659, 0.5515, 0.8359], ["La", 0.2419, 0.4126, 0.8883], ["La", 0.1216, 0.259, 0.3858], ["La", 0.5661, 0.8044, 0.9618], ["O", 0.3089, 0.7346, 0.2363], ["Si", 0.0878, 0.7267, 0.621], ["O", 0.1697, 0.243, 0.1857], ["La", 0.8237, 0.0031, 0.9674], ["La", 0.81, 0.7005, 0.4705], ["O", 0.0191, 0.7667, 0.9696], ["La", 0.1669, 0.702, 0.385], ["O", 0.0296, 0.3557, 0.8077], ["N", 0.143, 0.5905, 0.6126], ["La", 0.8204, 0.2097, 0.1953], ["O", 0.5121, 0.0549, 0.4933], ["O", 0.7794, 0.2939, 0.6881], ["O", 0.8147, 0.9838, 0.4886], ["O", 0.4581, 0.3573, 0.2349], ["La", 0.532, 0.4987, 0.9723], ["La", 0.9001, 0.7491, 0.1436], ["O", 0.9058, 0.5289, 0.0479], ["O", 0.1834, 0.9251, 0.366], ["N", 0.0022, 0.7651, 0.5057], ["Si", 0.5551, 0.0386, 0.1175], ["O", 0.4974, 0.6603, 0.0852], ["La", 0.6123, 0.7201, 0.2393], ["O", 0.2073, 0.8092, 0.6129], ["La", 0.9684, 0.4626, 0.6438], ["La", 0.0855, 0.4581, 0.1781], ["N", 0.2031, 0.4703, 0.3576], ["N", 0.391, 0.1014, 0.6878], ["O", 0.491, 0.0974, 0.2282], ["O", 0.4572, 0.8502, 0.7985], ["N", 0.493, 0.271, 0.5921], ["O", 0.7626, 0.8994, 0.8123], ["O", 0.2177, 0.8065, 0.8706], ["O", 0.6929, 0.064, 0.1298], ["O", 0.627, 0.6505, 0.8576], ["La", 0.2111, 0.7156, 0.063], ["O", 0.7943, 0.4961, 0.5198], ["La", 0.6177, 0.8564, 0.6654], ["La", 0.8365, 0.3568, 0.9027], ["O", 0.8814, 0.4004, 0.2346], ["La", 0.6536, 0.9707, 0.3689], ["N", 0.6485, 0.0921, 0.6744], ["La", 0.0932, 0.0893, 0.075], ["O", 0.0771, 0.0435, 0.5921], ["O", 0.7918, 0.8307, 0.3025], ["O", 0.731, 0.1724, 0.8732], ["La", 0.659, 0.5131, 0.6846], ["O", 0.5147, 0.6545, 0.6137], ["O", 0.6937, 0.2316, 0.3708], ["La", 0.3177, 0.9948, 0.8949], ["O", 0.837, 0.5158, 0.7793], ["N", 0.7645, 0.7338, 0.6471], ["O", 0.8822, 0.1091, 0.7254], ["N", 0.2372, 0.5137, 0.0757], ["Si", 0.078, 0.8264, 0.8583], ["N", 0.0219, 0.7588, 0.7445], ["N", 0.4128, 0.3328, 0.9565], ["La", 0.0838, 0.1817, 0.7443], ["O", 0.015, 0.2977, 0.5538], ["N", 0.7553, 0.5865, 0.2181], ["La", 0.3731, 0.5331, 0.2492], ["O", 0.272, 0.3135, 0.6911], ["O", 0.0724, 0.6657, 0.2118], ["La", 0.3441, 0.704, 0.7263], ["O", 0.7546, 0.8069, 0.0236], ["O", 0.3562, 0.6579, 0.466], ["La", 0.6973, 0.4425, 0.3599], ["O", 0.0443, 0.9619, 0.8546]]}, "run_times": ["r²SCAN and HSE06 on the channel's crystal in our DFT code (8 atoms): 8 s on 16 vCPUs (Intel Xeon).", "melt, quench and vibrations of the glass with PET-MAD, 6 runs (98 atoms): 1,778 to 2,466 s each on 4 vCPUs (AMD EPYC).", "r²SCAN relaxation of the glass in our DFT code, 6 runs (98 atoms): 191 to 949 s each on 16 vCPUs (AMD EPYC, Intel Xeon).", "levels of the glass in our DFT code, once with HSE06 and twice with dielectric-dependent PBE0, 6 runs (98 atoms): 305 to 619 s each on 16 vCPUs (AMD EPYC, Intel Xeon).", "melt and quench of the insulator on the channel with PET-MAD, 10 runs (274 atoms): 828 to 1,574 s each on 16 vCPUs (AMD EPYC).", "r²SCAN relaxation of the stack in our DFT code, 10 runs (370 atoms): 290 to 992 s each on 16 vCPUs (Intel Xeon)."]}